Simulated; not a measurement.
{"material": "amorphous Hf₀.₉Ti₀.₁O₂ on 4H-SiC", "family": "amorphous insulators on GaN and silicon carbide", "design": {"channel": "4H-SiC", "host": "Hf", "guest": "Ti", "share": 0.1, "nitrogen": 0}, "what": "one cell of amorphous Hf₀.₉Ti₀.₁O₂", "formula": "Hf30Ti3O66", "method": "Quenched from the melt with the learned potential PET-MAD, which also gave the vibrations, and relaxed with its cell in r²SCAN (our DFT code). The gap with vibrations is from one snapshot, so its difference from the gap at rest is noisy. A gap is at Γ. It passes over one filled level for every 20 anions, and up to as many empty ones that are spread over fewer than ten atoms. The optical permittivity is from r²SCAN in VASP.", "check_against_measurements": {"summary": "Barriers for holes were compared with 18 photoemission values from three groups, mostly of simple oxides on GaN. A change of insulator within one group's values was 0.63 eV off, against 1.03 eV for predicting no change, but among the metal oxides alone it was hardly better than predicting no change. Barriers for electrons failed the same check (1.6 eV off, no better than no change), and oxynitrides, the interface's own dipole and the other properties are unchecked.", "properties": {"barrier for holes": {"bar": "missed, with an error in a change of 0.63 eV, where 0.5 was allowed and predicting no change gives 1.03", "least_change_taken_as_resolved": "0.65 eV"}}, "failed": {"barrier for electrons": "an error in a change of 1.63 eV, against a bar of 0.50 and 1.60 for predicting no change"}}, "known_limit": "Against 12 measured cases on GaN and SiC, ten of this method's conduction edges were within about 0.8 eV, as often high as low. MgO's was about 3 eV too low, and that of an oxide of Al and Ti 1.5 eV too high. So a change in the barrier for electrons between insulators was no better than predicting none.", "caveats": ["By our own rule, a cell is partly crystallised if its cations' strongest Bragg peak is over half a perfect crystal's. Glassy ones have 0.15 to 0.4 of it, and some lie between.", "The hybrid's gaps of these glasses can miss those of real films by about 2 eV either way. Silica's is 9.9 eV against a measured 8.9 (Afanas'ev and Stesmans, 2000), and MgO's barriers on GaN are 2.3 eV for holes and 0.1 for electrons, against a measured 1.2 and 2.8 (Supardan and colleagues, 2019)."], "quench_ps": 14.4, "partly_crystallised": false, "density_g_cm3": 8.82, "optical_permittivity_zz": 4.331, "gap_ev": {"r2scan": 3.794, "hse06": 5.05, "dielectric_dependent_pbe0": 5.632, "dielectric_dependent_pbe0_with_vibrations": 5.376}, "cations": {"Hf": {"anions_around": 6.433, "median_bond_angstrom": 2.114}, "Ti": {"anions_around": 6.0, "median_bond_angstrom": 1.958}}, "largest_force_left_ev_angstrom": 0.042, "structure_from_learned_potential": {"lattice_angstrom": [[10.696, 0.0, 0.0], [0.0, 10.696, 0.0], [0.0, 0.0, 10.696]], "sites_fractional": [["Hf", 0.3432, 0.931, 0.4754], ["O", 0.8658, 0.6416, 0.2363], ["O", 0.7987, 0.4471, 0.3647], ["O", 0.2132, 0.9338, 0.1271], ["Hf", 0.407, 0.5765, 0.2636], ["Hf", 0.0882, 0.095, 0.5492], ["Hf", 0.195, 0.7628, 0.0334], ["Hf", 0.8067, 0.0889, 0.3568], ["O", 0.3262, 0.1863, 0.1167], ["O", 0.0929, 0.5089, 0.4225], ["O", 0.8011, 0.6725, 0.9785], ["Hf", 0.6921, 0.3646, 0.2256], ["O", 0.9537, 0.5773, 0.7834], ["O", 0.6799, 0.0139, 0.4755], ["O", 0.2522, 0.6745, 0.1974], ["Hf", 0.3907, 0.3262, 0.9947], ["Hf", 0.4898, 0.1534, 0.3535], ["O", 0.901, 0.1904, 0.5034], ["Hf", 0.0842, 0.4788, 0.9053], ["O", 0.2649, 0.9201, 0.9005], ["O", 0.594, 0.5208, 0.2486], ["O", 0.0408, 0.4043, 0.2238], ["O", 0.1268, 0.2629, 0.4109], ["O", 0.0909, 0.7325, 0.6011], ["O", 0.3507, 0.2789, 0.3538], ["Hf", 0.4505, 0.6769, 0.5524], ["O", 0.536, 0.7138, 0.3512], ["O", 0.2176, 0.2227, 0.6174], ["Hf", 0.6866, 0.0199, 0.0634], ["Hf", 0.2635, 0.3766, 0.517], ["Hf", 0.3758, 0.1559, 0.6957], ["O", 0.5212, 0.9862, 0.9997], ["O", 0.7003, 0.2898, 0.727], ["O", 0.5155, 0.3503, 0.854], ["Hf", 0.0548, 0.6124, 0.2489], ["Hf", 0.9357, 0.8166, 0.5117], ["O", 0.0167, 0.9411, 0.6422], ["Hf", 0.0647, 0.9445, 0.2561], ["O", 0.4403, 0.098, 0.5205], ["O", 0.2831, 0.4622, 0.9022], ["Hf", 0.2044, 0.2921, 0.2268], ["O", 0.6144, 0.7952, 0.7963], ["O", 0.079, 0.5832, 0.0524], ["O", 0.0134, 0.0912, 0.9651], ["O", 0.6452, 0.068, 0.2428], ["Ti", 0.3376, 0.6119, 0.8293], ["Hf", 0.9479, 0.2526, 0.0664], ["O", 0.8124, 0.9236, 0.9589], ["O", 0.3903, 0.7074, 0.9633], ["O", 0.0245, 0.1409, 0.7354], ["O", 0.6649, 0.8407, 0.1696], ["O", 0.254, 0.9941, 0.6431], ["Hf", 0.9574, 0.3541, 0.3987], ["O", 0.8759, 0.9792, 0.2015], ["O", 0.5702, 0.318, 0.0787], ["Hf", 0.4595, 0.8753, 0.8685], ["Hf", 0.8387, 0.7858, 0.1121], ["O", 0.762, 0.8081, 0.3992], ["O", 0.1901, 0.0072, 0.3997], ["O", 0.3091, 0.754, 0.4636], ["O", 0.5058, 0.0177, 0.7466], ["O", 0.8068, 0.8136, 0.6639], ["O", 0.3167, 0.1813, 0.8778], ["O", 0.9588, 0.9904, 0.4191], ["O", 0.3749, 0.5215, 0.4354], ["O", 0.795, 0.0607, 0.7346], ["Hf", 0.2039, 0.0829, 0.0078], ["O", 0.6891, 0.5144, 0.8099], ["Hf", 0.7804, 0.6745, 0.8025], ["Hf", 0.0305, 0.5577, 0.6084], ["O", 0.9186, 0.3401, 0.8742], ["Hf", 0.7243, 0.618, 0.3865], ["O", 0.7687, 0.1767, 0.9942], ["Hf", 0.7005, 0.3473, 0.9253], ["O", 0.0297, 0.795, 0.1273], ["O", 0.62, 0.561, 0.5408], ["O", 0.8789, 0.6316, 0.5104], ["Hf", 0.88, 0.2484, 0.6985], ["O", 0.8073, 0.4001, 0.0769], ["O", 0.3369, 0.4327, 0.1579], ["Hf", 0.1642, 0.8431, 0.7335], ["O", 0.8618, 0.2403, 0.2532], ["O", 0.4299, 0.3231, 0.6122], ["O", 0.0318, 0.8616, 0.8669], ["O", 0.1936, 0.48, 0.6612], ["O", 0.3521, 0.7665, 0.7178], ["O", 0.5273, 0.8495, 0.5437], ["O", 0.0481, 0.7766, 0.3562], ["Hf", 0.6634, 0.9416, 0.6563], ["O", 0.0911, 0.1417, 0.1797], ["O", 0.9418, 0.3915, 0.592], ["Hf", 0.5779, 0.4253, 0.6734], ["O", 0.1231, 0.3177, 0.0143], ["O", 0.4478, 0.5584, 0.7073], ["Ti", 0.6079, 0.8764, 0.3369], ["O", 0.1748, 0.6714, 0.8511], ["O", 0.45, 0.9626, 0.3207], ["Ti", 0.935, 0.9985, 0.8356], ["O", 0.6358, 0.2611, 0.3756]]}, "structure_after_r2scan": {"lattice_angstrom": [[10.492, 0.005, -0.138], [0.005, 11.079, 0.47], [-0.138, 0.47, 10.638]], "sites_fractional": [["Hf", 0.3454, 0.9372, 0.4871], ["O", 0.8736, 0.6434, 0.2489], ["O", 0.7888, 0.4466, 0.3683], ["O", 0.2201, 0.9355, 0.1424], ["Hf", 0.4114, 0.5751, 0.236], ["Hf", 0.0838, 0.0955, 0.5453], ["Hf", 0.1726, 0.7884, 0.0382], ["Hf", 0.8004, 0.1063, 0.3484], ["O", 0.3423, 0.1909, 0.1285], ["O", 0.0809, 0.5165, 0.4377], ["O", 0.7853, 0.6561, 0.9685], ["Hf", 0.704, 0.3818, 0.2089], ["O", 0.9615, 0.5549, 0.8059], ["O", 0.6884, 0.0063, 0.4774], ["O", 0.2497, 0.6802, 0.1926], ["Hf", 0.3933, 0.3306, 0.9894], ["Hf", 0.4733, 0.1546, 0.3279], ["O", 0.8976, 0.1916, 0.4978], ["Hf", 0.0876, 0.5092, 0.9457], ["O", 0.2729, 0.9152, 0.9132], ["O", 0.6019, 0.5352, 0.2322], ["O", 0.0694, 0.4392, 0.2385], ["O", 0.1208, 0.2634, 0.4051], ["O", 0.08, 0.7187, 0.6301], ["O", 0.349, 0.2884, 0.3501], ["Hf", 0.4434, 0.6722, 0.5259], ["O", 0.5299, 0.7179, 0.343], ["O", 0.215, 0.2168, 0.613], ["Hf", 0.6944, 0.002, 0.0712], ["Hf", 0.261, 0.3761, 0.5109], ["Hf", 0.3779, 0.149, 0.6908], ["O", 0.5251, 0.9689, 0.0043], ["O", 0.6832, 0.283, 0.7112], ["O", 0.5101, 0.3564, 0.8465], ["Hf", 0.0673, 0.628, 0.2711], ["Hf", 0.9362, 0.812, 0.5159], ["O", 0.0221, 0.9335, 0.6374], ["Hf", 0.0596, 0.9613, 0.2597], ["O", 0.4403, 0.1054, 0.5101], ["O", 0.2803, 0.4692, 0.9054], ["Hf", 0.1966, 0.3031, 0.2218], ["O", 0.6195, 0.7876, 0.7963], ["O", 0.0464, 0.6276, 0.066], ["O", 0.0332, 0.0797, 0.9638], ["O", 0.6416, 0.0388, 0.248], ["Ti", 0.3545, 0.6181, 0.8382], ["Hf", 0.9373, 0.2175, 0.061], ["O", 0.8229, 0.9211, 0.9638], ["O", 0.4322, 0.6853, 0.9683], ["O", 0.019, 0.1264, 0.7284], ["O", 0.6959, 0.8304, 0.1735], ["O", 0.2565, 0.9948, 0.6493], ["Hf", 0.9578, 0.3655, 0.4002], ["O", 0.8841, 0.0432, 0.1848], ["O", 0.5705, 0.3402, 0.0737], ["Hf", 0.467, 0.8631, 0.8771], ["Hf", 0.8431, 0.7604, 0.092], ["O", 0.7587, 0.8025, 0.4086], ["O", 0.1864, 0.0142, 0.4047], ["O", 0.292, 0.7681, 0.4832], ["O", 0.5058, 0.0041, 0.7419], ["O", 0.8124, 0.8113, 0.6682], ["O", 0.3277, 0.1804, 0.8793], ["O", 0.9473, 0.9915, 0.4146], ["O", 0.3653, 0.5302, 0.4132], ["O", 0.7912, 0.0491, 0.7375], ["Hf", 0.2253, 0.0807, 0.0186], ["O", 0.6957, 0.5023, 0.7911], ["Hf", 0.7737, 0.6622, 0.7913], ["Hf", 0.0292, 0.5429, 0.6231], ["O", 0.8885, 0.2861, 0.867], ["Hf", 0.7226, 0.6202, 0.3808], ["O", 0.742, 0.1712, 0.0123], ["Hf", 0.7017, 0.3385, 0.9153], ["O", 0.0169, 0.8291, 0.1354], ["O", 0.6138, 0.5559, 0.5281], ["O", 0.8725, 0.6284, 0.5266], ["Hf", 0.8646, 0.2346, 0.6909], ["O", 0.8172, 0.3958, 0.0552], ["O", 0.336, 0.4381, 0.1464], ["Hf", 0.1673, 0.8355, 0.737], ["O", 0.8765, 0.2633, 0.2512], ["O", 0.4264, 0.3203, 0.6061], ["O", 0.0394, 0.8542, 0.8765], ["O", 0.2008, 0.4685, 0.649], ["O", 0.355, 0.7728, 0.736], ["O", 0.5301, 0.8407, 0.5353], ["O", 0.0507, 0.7859, 0.3665], ["Hf", 0.6649, 0.9341, 0.6576], ["O", 0.1062, 0.1441, 0.1757], ["O", 0.9394, 0.3828, 0.5962], ["Hf", 0.567, 0.4267, 0.6662], ["O", 0.099, 0.3339, 0.0282], ["O", 0.442, 0.5664, 0.6965], ["Ti", 0.6084, 0.8813, 0.3507], ["O", 0.1878, 0.6755, 0.8767], ["O", 0.439, 0.9692, 0.3252], ["Ti", 0.9437, 0.9937, 0.8353], ["O", 0.639, 0.2434, 0.3322]]}, "run_times": ["r²SCAN and HSE06 on the channel's crystal in our DFT code (8 atoms): 8 s on 16 vCPUs (Intel Xeon).", "melt, quench and vibrations of the glass with PET-MAD, 6 runs (99 atoms): 1,401 to 1,451 s each on 4 vCPUs (AMD EPYC).", "r²SCAN relaxation of the glass in our DFT code, 6 runs (99 atoms): 182 to 562 s each on 16 vCPUs (AMD EPYC).", "levels of the glass in our DFT code, once with HSE06 and twice with dielectric-dependent PBE0, 6 runs (99 atoms): 435 to 839 s each on 16 vCPUs (AMD EPYC, Intel Xeon).", "melt and quench of the insulator on the channel with PET-MAD, 10 runs (273 atoms): 812 to 2,491 s each on 16 vCPUs (AMD EPYC, Intel Xeon).", "r²SCAN relaxation of the stack in our DFT code, 10 runs (369 atoms): 227 to 455 s each on 16 vCPUs (AMD EPYC, Intel Xeon)."]}